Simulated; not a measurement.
{"formula": "TaMn2", "space_group": "P6_3/mmc", "property": "a calculation that gave no result", "of": "relaxed structure and ground state", "method": {"name": "LAK", "program": "VASP 6.6.1", "in_general": "The crystal is relaxed with density functional theory in VASP, a plane-wave PAW code, using LAK, a meta-GGA functional, with spin. DFT starts from a learned potential's guess (PET-MAD or PET-OMat) where that lies near the starting structure, and from the starting structure too where the guess goes far. A few collinear magnetic orders are tried wherever a moment survives, and the relaxation keeps the starting symmetry unless such an order lowers it. All this is at 0 K, for perfectly ordered crystals, without zero-point energy, spin–orbit coupling, a Hubbard U or long-range dispersion forces. VASP gives the energies, forces and stresses, and our own optimiser moves the atoms and the cell, with the stress corrected for the finite cutoff."}, "notes": ["Its times may leave out other runs that it had begun."], "structure": {"relaxed_in": null, "starting_structure": "a calculated one from the Materials Project", "before_relaxation": {"space_group": "P6_3/mmc", "cell": {"a": 4.952, "c": 7.869}, "sites": [["Ta", "4f", "1/3", "2/3", 0.0603], ["Mn", "2a", 0, 0, 0], ["Mn", "6h", 0.8301, 0.6602, 0.25]]}}, "notes_on_the_results": {"notes": ["The electrons did not reach self-consistency."]}, "run_times": {"this_calculation": ["VASP, LAK single point, 11 runs (12 atoms, spin-polarised, light settings): from 11 min (48 k-points) to 4.6 h (192 k-points) on 4 vCPUs, summing to 13 h.", "VASP, LAK single point, 22 runs (spin-polarised): from 8.6 min (12 atoms, 196 k-points, light settings) to 4.4 h (24 atoms, 96 k-points, light settings) on 16 vCPUs, summing to 16 h.", "The learned potential PET-OMat, finite-difference Hessian to precondition DFT's relaxation, 15 runs: from 7 s to 18 s (both of those: 12 atoms) on 4 vCPUs, summing to 2.6 min.", "VASP, LAK relaxation, 8 runs (12 atoms, spin-polarised): from 42 min (320 k-points, 6 steps) to 2.4 h (144 k-points, 15 steps) on 16 vCPUs, summing to 11 h.", "VASP, LAK relaxation, 7 runs (spin-polarised): from 89 min (12 atoms, 144 k-points, 17 steps) to 9.7 h (24 atoms, 60 k-points, 14 steps) on 32 vCPUs, summing to 31 h.", "VASP, LAK single point, with its SCF unconverged, 8 runs (12 atoms, spin-polarised, light settings): from 74 min to 2.7 h (both of those: 144 k-points) on 4 vCPUs (AMD EPYC), summing to 17 h.", "VASP, LAK single point, with its SCF unconverged, 16 runs (12 atoms, 196 k-points, spin-polarised, light settings): 52 min to 2.2 h each on 16 vCPUs, summing to 24 h.", "VASP, check of an input that wasn't run, unfinished, 4 runs: 2 s each on 4 vCPUs (AMD EPYC), summing to 8 s.", "VASP, check of an input that wasn't run, unfinished, 8 runs: 1 to 3 s each on 16 vCPUs, summing to 14 s.", "VASP, check of an input that wasn't run, unfinished, 4 runs: 1 to 2 s each on 32 vCPUs, summing to 6 s.", "VASP, LAK single point, unfinished, 2 runs (24 atoms, spin-polarised, light settings): 6.0 h (96 k-points) and 6.0 h (72 k-points) on 16 vCPUs (AMD EPYC).", "VASP, LAK relaxation, with its SCF unconverged, 3 runs (24 atoms, spin-polarised): from 54 min (60 k-points) to 2.1 h (54 k-points) on 32 vCPUs, summing to 5.1 h.", "VASP, LAK single point with band energies, with its SCF unconverged, 2 runs (24 atoms, 128 k-points, spin-polarised): 1.9 to 2.0 h each on 32 vCPUs (Intel Xeon).", "Together these used 2405 vCPU-hours."]}}